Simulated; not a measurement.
{"material": "NbGa₃ on Si(111)", "family": "metallic compounds on silicon and germanium", "design": {"semiconductor": "Si", "face": "(111)", "contact": "NbGa3"}, "name": "NbGa₃ on Si(111)", "semiconductor": "Si", "semiconductor_face": "(111)", "contact": "NbGa3", "contact_structure": "relaxed from COD 8107412", "contact_space_group": "I4/mmm", "spin": "none, so any magnetic order is left out", "terminating_element": null, "segregated_element": null, "method": "Periodic cells of alternating semiconductor and contact, each with two interfaces and its own orientation of the contact, which takes the strain. The learned potential PET-MAD chose each cell's endings and arrangement. Our DFT code then relaxed all but the semiconductor's middle in r²SCAN (PAW, 480 eV). A barrier joins r²SCAN's Fermi level to the bulk's HSE06 band edges through the electrostatic potential in that middle, with spin–orbit coupling in the valence edge. It and the interface energy are means of the cell's two interfaces. The interface energy is against the bulk semiconductor and the strained contact, whose strain energy is the learned potential's, at the chemical potentials given, which are in the middle of any range that is left free, and against the pure element for any added atoms. That with no reservoir has each cell at the potentials that favour it least, of those that the two crystals allow. A relaxation has settled once its forces are under 0.12 eV/Å and the next step promises under 0.03 eV, or once they are under 0.35 eV/Å and two steps have gained under 0.03 eV.", "check_against_measurements": {"summary": "This method failed its comparison with measurements on such contacts. Against published barriers of 12 compound contacts on Si and Ge, half of them sputtered nitrides and most with one reading, it was 0.30 eV off (root mean square). The difference between two contacts was 0.36 eV off, which is worse than the 0.26 eV of predicting none, and had the right sign in only 7 of 18 pairs that differ by 0.2 eV or more. Three of the nitrides, including the worst miss, had an amorphous layer at the interface, which the calculation lacks, but it fails without them too. SiGe and interface energies are unchecked. So these values are this method's, and aren't known to be a real contact's.", "properties": {}}, "notes": ["every interface is clean and at 0 K; the search lets the outer 3 to 4 Å of each crystal mix, which for a reactive metal can take up most or all of the contact, as that may be only 11 Å thick", "the search is short and can miss the lowest arrangement, and the barriers have no image lowering or band bending", "the k-mesh is shifted to leave out the zone's centre, so states at a band's very edge aren't sampled; a negative barrier means that the Fermi level lies in the band, and its size is rough", "VASP supplied the band edges' small steps from the k-mesh to the true extrema, and the spin–orbit shift"], "electron_barrier_eV": 0.67, "hole_barrier_eV": 0.45, "hse06_band_gap_eV": 1.12, "interface_energy_J_per_m2": 1.12, "interface_energy_with_no_reservoir_J_per_m2": 1.37, "values_are": "means over the cells", "cells_without_a_result": 0, "barrier_standard_error_eV": 0.11, "barrier_standard_error_is": "from these cells' scatter", "chemical_potentials_against_the_elements_eV": {"Si": 0.0, "Nb": -0.69, "Ga": -0.23}, "cells": [{"contact_face": "(101)", "contact_strains_percent": [0.7, -5.9], "area_angstrom2": 102.5, "formula": "Ga66Nb18Si128", "electron_barrier_eV": 0.83, "hole_barrier_eV": 0.29, "interface_energy_J_per_m2": 1.14, "k_mesh": [4, 4, 1], "largest_force_eV_per_angstrom": 0.113, "relaxation_settled": true, "thickest_mixed_layer_angstrom": 0.0, "contact_atoms": 84, "contact_atoms_over_3.6_angstrom_from_the_semiconductors": 66, "structure_from_the_learned_potential": {"lattice_angstrom": [[-1.923, 9.993, 0.0], [-9.616, -3.331, 0.0], [-2.488, -4.426, 39.138]], "species": ["Nb", "Nb", "Nb", "Nb", "Nb", "Nb", "Ga", "Ga", "Ga", "Ga", "Ga", "Ga", "Ga", "Ga", "Ga", "Ga", "Ga", "Ga", "Ga", "Ga", "Ga", "Si", "Si", "Si", "Si", "Si", "Si", "Si", "Si", "Si", "Si", "Si", "Si", "Si", "Si", "Si", "Si", "Si", "Si", "Si", "Si", "Si", "Si", "Si", "Si", "Si", "Si", "Si", "Si", "Si", "Si", "Si", "Si", "Si", "Si", "Si", "Si", "Si", "Si", "Si", "Si", "Si", "Si", "Si", "Si", "Si", "Si", "Si", "Si", "Si", "Si", "Si", "Si", "Si", "Si", "Si", "Si", "Si", "Si", "Si", "Si", "Si", "Si", "Si", "Si", "Si", "Si", "Si", "Si", "Si", "Si", "Si", "Si", "Si", "Si", "Si", "Si", "Si", "Si", "Si", "Si", "Si", "Si", "Si", "Si", "Si", "Si", "Si", "Si", "Si", "Si", "Si", "Si", "Si", "Si", "Si", "Si", "Si", "Si", "Si", "Si", "Si", "Si", "Si", "Si", "Si", "Si", "Si", "Si", "Si", "Si", "Si", "Si", "Si", "Si", "Si", "Si", "Si", "Si", "Si", "Si", "Si", "Si", "Si", "Si", "Si", "Si", "Si", "Si", "Ga", "Ga", "Ga", "Ga", "Ga", "Ga", "Ga", "Ga", "Ga", "Ga", "Ga", "Ga", "Ga", "Ga", "Ga", "Nb", "Nb", "Nb", "Nb", "Nb", "Nb", "Ga", "Ga", "Ga", "Ga", "Ga", "Ga", "Ga", "Ga", "Ga", "Ga", "Ga", "Ga", "Ga", "Ga", "Ga", "Ga", "Ga", "Ga", "Nb", "Nb", "Nb", "Nb", "Nb", "Nb", "Ga", "Ga", "Ga", "Ga", "Ga", "Ga", "Ga", "Ga", "Ga", "Ga", "Ga", "Ga", "Ga", "Ga", "Ga", "Ga", "Ga", "Ga"], "cartesian_positions_angstrom": [[-2.989, 5.981, -16.096], [-9.112, 2.108, -16.015], [-5.577, 1.58, -16.022], [-6.508, 6.6, -15.972], [-2.017, 1.017, -15.851], [-10.0, 7.159, -15.831], [-4.999, 4.219, -15.142], [-7.682, -0.088, -15.102], [-4.167, -0.649, -15.116], [-2.363, 8.588, -15.134], [-8.564, 4.661, -15.106], [-1.69, 3.655, -15.114], [-4.47, 7.137, -14.16], [-6.076, -2.011, -13.918], [-9.732, -1.602, -13.9], [-3.998, 1.937, -13.877], [-7.373, 2.411, -13.898], [-1.296, 5.909, -13.9], [-6.608, 5.478, -13.551], [-2.08, -0.278, -13.512], [-9.949, 6.052, -13.479], [-5.793, -1.207, -11.546], [-9.609, -1.137, -11.496], [-1.82, 5.58, -11.515], [-3.84, 2.206, -11.465], [-7.615, 2.235, -11.473], [-3.838, 8.949, -11.275], [-5.795, 5.531, -11.32], [-9.629, 5.551, -11.211], [-7.672, -0.019, -10.731], [-1.902, 3.335, -10.715], [-3.916, -0.014, -10.637], [-3.791, 6.655, -10.709], [-9.552, 3.291, -10.593], [-5.731, 3.302, -10.583], [-7.687, 6.673, -10.503], [-9.614, -3.28, -10.485], [-7.688, -0.003, -8.323], [-1.914, 3.339, -8.316], [-3.879, -0.008, -8.261], [-3.824, 6.66, -8.306], [-9.589, 3.319, -8.238], [-5.745, 3.322, -8.233], [-7.685, 6.671, -8.174], [-0.008, 0.021, -8.161], [-9.606, 1.093, -7.478], [-1.955, 1.128, -7.468], [-3.824, 4.446, -7.474], [-5.742, 7.772, -7.46], [-5.786, 1.101, -7.46], [-1.909, 7.766, -7.466], [-7.672, 4.434, -7.45], [-7.687, -2.196, -7.444], [-7.693, -2.221, -5.104], [-9.616, 1.11, -5.104], [-5.77, 7.773, -5.104], [-5.77, 1.11, -5.104], [-7.693, 4.442, -5.104], [-1.923, 7.773, -5.104], [-1.923, 1.11, -5.104], [-3.846, 4.442, -5.104], [-5.77, -1.11, -4.318], [-7.693, 2.221, -4.318], [-3.846, 8.883, -4.318], [-3.846, 2.221, -4.318], [-5.77, 5.552, -4.318], [-9.616, 5.552, -4.318], [-9.616, -1.11, -4.318], [-1.923, 5.552, -4.318], [-5.77, -1.11, -1.963], [-7.693, 2.221, -1.963], [-3.846, 8.883, -1.963], [-3.846, 2.221, -1.963], [-5.77, 5.552, -1.963], [-9.616, 5.552, -1.963], [-9.616, -1.11, -1.963], [-1.923, 5.552, -1.963], [-3.846, 0.0, -1.178], [-5.77, 3.331, -1.178], [-1.923, 9.993, -1.178], [-1.923, 3.331, -1.178], [-3.846, 6.662, -1.178], [-7.693, 6.662, -1.178], [-7.693, 0.0, -1.178], [-9.616, 3.331, -1.178], [-3.846, 0.0, 1.178], [-5.77, 3.331, 1.178], [-1.923, 9.993, 1.178], [-1.923, 3.331, 1.178], [-3.846, 6.662, 1.178], [-7.693, 6.662, 1.178], [-7.693, 0.0, 1.178], [-9.616, 3.331, 1.178], [-1.923, 1.11, 1.963], [-3.846, 4.442, 1.963], [-7.693, -2.221, 1.963], [-9.616, 1.11, 1.963], [-1.923, 7.773, 1.963], [-5.77, 7.773, 1.963], [-5.77, 1.11, 1.963], [-7.693, 4.442, 1.963], [-1.923, 1.11, 4.318], [-3.846, 4.442, 4.318], [-7.693, -2.221, 4.318], [-9.616, 1.11, 4.318], [-1.923, 7.773, 4.318], [-5.77, 7.773, 4.318], [-5.77, 1.11, 4.318], [-7.693, 4.442, 4.318], [-9.616, -1.11, 5.104], [-1.923, 5.552, 5.104], [-5.77, -1.11, 5.104], [-7.693, 2.221, 5.104], [-9.616, 5.552, 5.104], [-3.846, 8.883, 5.104], [-3.846, 2.221, 5.104], [-5.77, 5.552, 5.104], [-3.852, 2.196, 7.444], [-5.79, 5.559, 7.45], [-1.938, 5.56, 7.466], [-5.753, -1.103, 7.46], [-7.721, 2.222, 7.461], [-9.64, 5.548, 7.474], [-9.584, -1.126, 7.468], [-3.857, 8.9, 7.479], [-1.916, 3.311, 8.158], [-5.778, 3.321, 8.175], [-7.718, 6.67, 8.233], [-3.874, 6.674, 8.24], [-7.659, 0.007, 8.259], [-9.638, 3.334, 8.304], [-1.933, 9.987, 8.318], [-3.852, 0.004, 8.323], [-5.778, 3.322, 10.503], [-1.929, 3.282, 10.48], [-7.736, 6.691, 10.584], [-3.916, 6.7, 10.596], [-9.676, 3.335, 10.709], [-7.627, 0.017, 10.632], [-0.026, -0.004, 10.719], [-3.87, 0.02, 10.731], [-3.836, 4.441, 11.212], [-7.672, 4.46, 11.318], [-9.628, 1.043, 11.276], [-5.852, 7.759, 11.475], [-7.703, -2.201, 11.461], [-2.029, 7.741, 11.516], [-1.935, 1.142, 11.494], [-5.751, 1.209, 11.543], [-3.492, 3.94, 13.481], [-9.463, 0.272, 13.51], [-6.876, 4.51, 13.553], [-2.567, 7.397, 13.899], [-6.11, 7.582, 13.899], [-7.521, -1.932, 13.87], [-1.806, 1.597, 13.899], [-5.473, 2.01, 13.916], [-9.009, 2.851, 14.159], [-4.918, 5.319, 15.089], [-2.188, 9.656, 15.106], [-7.39, 0.64, 15.105], [-1.501, 4.729, 15.116], [-3.875, 0.078, 15.091], [-8.495, 5.763, 15.136], [-3.482, 2.826, 15.834], [-9.541, -1.024, 15.858], [-6.973, 3.384, 15.972], [-4.372, 7.875, 16.022], [-5.984, -1.587, 16.031], [-10.492, 4.003, 16.1], [-5.526, 1.177, 16.855], [-6.518, 6.209, 16.893], [-2.011, 0.641, 16.824], [-2.991, 5.692, 16.932], [-10.018, 6.78, 16.908], [-9.076, 1.751, 16.875], [-4.085, -1.005, 17.748], [-5.051, 3.979, 17.704], [-2.492, 8.463, 17.776], [-1.566, 3.418, 17.669], [-8.553, 4.544, 17.774], [-7.664, -0.467, 17.715], [-3.636, 1.695, 18.644], [-4.611, 6.709, 18.684], [-9.755, -2.176, 18.657], [-10.683, 2.822, 18.691], [-8.121, 7.258, 18.686], [-7.167, 2.246, 18.645], [-3.177, 4.447, 19.57], [-2.216, -0.55, 19.57], [-9.296, 0.554, 19.547], [-10.217, 5.572, 19.592], [-5.755, -0.012, 19.548], [-6.675, 5.008, 19.595], [-5.291, 2.732, 20.436], [-6.219, 7.733, 20.471], [-1.747, 2.177, 20.442], [-2.723, 7.191, 20.484], [-7.852, -1.705, 20.441], [-8.808, 3.308, 20.482], [-3.86, 0.433, 21.361], [-4.787, 5.483, 21.466], [-0.344, -0.09, 21.388], [-1.302, 4.918, 21.433], [-8.303, 6.036, 21.423], [-7.415, 1.02, 21.361], [-3.367, 3.19, 22.189], [-4.348, 8.244, 22.308], [-9.456, -0.659, 22.23], [-10.446, 4.375, 22.272], [-5.959, -1.224, 22.22], [-6.898, 3.8, 22.25]]}, "structure_relaxed_in_r2scan": {"lattice_angstrom": [[-1.923, 9.993, 0.0], [-9.616, -3.331, 0.0], [-2.514, -4.513, 39.125]], "species": ["Nb", "Nb", "Nb", "Nb", "Nb", "Nb", "Ga", "Ga", "Ga", "Ga", "Ga", "Ga", "Ga", "Ga", "Ga", "Ga", "Ga", "Ga", "Ga", "Ga", "Ga", "Si", "Si", "Si", "Si", "Si", "Si", "Si", "Si", "Si", "Si", "Si", "Si", "Si", "Si", "Si", "Si", "Si", "Si", "Si", "Si", "Si", "Si", "Si", "Si", "Si", "Si", "Si", "Si", "Si", "Si", "Si", "Si", "Si", "Si", "Si", "Si", "Si", "Si", "Si", "Si", "Si", "Si", "Si", "Si", "Si", "Si", "Si", "Si", "Si", "Si", "Si", "Si", "Si", "Si", "Si", "Si", "Si", "Si", "Si", "Si", "Si", "Si", "Si", "Si", "Si", "Si", "Si", "Si", "Si", "Si", "Si", "Si", "Si", "Si", "Si", "Si", "Si", "Si", "Si", "Si", "Si", "Si", "Si", "Si", "Si", "Si", "Si", "Si", "Si", "Si", "Si", "Si", "Si", "Si", "Si", "Si", "Si", "Si", "Si", "Si", "Si", "Si", "Si", "Si", "Si", "Si", "Si", "Si", "Si", "Si", "Si", "Si", "Si", "Si", "Si", "Si", "Si", "Si", "Si", "Si", "Si", "Si", "Si", "Si", "Si", "Si", "Si", "Si", "Ga", "Ga", "Ga", "Ga", "Ga", "Ga", "Ga", "Ga", "Ga", "Ga", "Ga", "Ga", "Ga", "Ga", "Ga", "Nb", "Nb", "Nb", "Nb", "Nb", "Nb", "Ga", "Ga", "Ga", "Ga", "Ga", "Ga", "Ga", "Ga", "Ga", "Ga", "Ga", "Ga", "Ga", "Ga", "Ga", "Ga", "Ga", "Ga", "Nb", "Nb", "Nb", "Nb", "Nb", "Nb", "Ga", "Ga", "Ga", "Ga", "Ga", "Ga", "Ga", "Ga", "Ga", "Ga", "Ga", "Ga", "Ga", "Ga", "Ga", "Ga", "Ga", "Ga"], "cartesian_positions_angstrom": [[-3.008, 5.948, -16.097], [-9.112, 2.096, -16.053], [-5.56, 1.594, -16.044], [-6.544, 6.584, -16.023], [-1.981, 0.984, -15.814], [-9.958, 7.164, -15.832], [-4.972, 4.188, -15.154], [-7.611, -0.066, -15.065], [-4.175, -0.644, -15.08], [-2.313, 8.418, -14.984], [-8.534, 4.71, -15.158], [-1.709, 3.653, -15.058], [-4.663, 7.166, -14.101], [-6.09, -2.025, -13.913], [-9.744, -1.647, -13.882], [-3.935, 1.914, -13.911], [-7.919, 2.459, -13.764], [-1.316, 5.924, -13.88], [-6.628, 5.385, -13.583], [-2.034, -0.328, -13.495], [-10.015, 5.99, -13.479], [-5.779, -1.206, -11.535], [-9.612, -1.137, -11.484], [-1.846, 5.591, -11.518], [-3.845, 2.199, -11.49], [-7.664, 2.253, -11.398], [-3.815, 8.965, -11.247], [-5.788, 5.544, -11.348], [-9.631, 5.561, -11.198], [-7.673, -0.023, -10.725], [-1.912, 3.34, -10.729], [-3.906, -0.009, -10.635], [-3.803, 6.673, -10.698], [-9.601, 3.309, -10.547], [-5.728, 3.317, -10.604], [-7.682, 6.672, -10.504], [-9.602, -3.268, -10.449], [-7.684, -0.003, -8.32], [-1.917, 3.339, -8.327], [-3.878, -0.006, -8.263], [-3.824, 6.658, -8.302], [-9.597, 3.325, -8.209], [-5.74, 3.322, -8.247], [-7.679, 6.662, -8.176], [0.004, 0.024, -8.136], [-9.608, 1.09, -7.481], [-1.953, 1.129, -7.47], [-3.822, 4.445, -7.478], [-5.74, 7.772, -7.464], [-5.783, 1.105, -7.464], [-1.917, 7.767, -7.455], [-7.668, 4.429, -7.45], [-7.676, -2.195, -7.44], [-7.693, -2.221, -5.104], [-9.616, 1.11, -5.104], [-5.77, 7.773, -5.104], [-5.77, 1.11, -5.104], [-7.693, 4.442, -5.104], [-1.923, 7.773, -5.104], [-1.923, 1.11, -5.104], [-3.846, 4.442, -5.104], [-5.77, -1.11, -4.318], [-7.693, 2.221, -4.318], [-3.846, 8.883, -4.318], [-3.846, 2.221, -4.318], [-5.77, 5.552, -4.318], [-9.616, 5.552, -4.318], [-9.616, -1.11, -4.318], [-1.923, 5.552, -4.318], [-5.77, -1.11, -1.963], [-7.693, 2.221, -1.963], [-3.846, 8.883, -1.963], [-3.846, 2.221, -1.963], [-5.77, 5.552, -1.963], [-9.616, 5.552, -1.963], [-9.616, -1.11, -1.963], [-1.923, 5.552, -1.963], [-3.846, 0.0, -1.178], [-5.77, 3.331, -1.178], [-1.923, 9.993, -1.178], [-1.923, 3.331, -1.178], [-3.846, 6.662, -1.178], [-7.693, 6.662, -1.178], [-7.693, 0.0, -1.178], [-9.616, 3.331, -1.178], [-3.846, 0.0, 1.178], [-5.77, 3.331, 1.178], [-1.923, 9.993, 1.178], [-1.923, 3.331, 1.178], [-3.846, 6.662, 1.178], [-7.693, 6.662, 1.178], [-7.693, 0.0, 1.178], [-9.616, 3.331, 1.178], [-1.923, 1.11, 1.963], [-3.846, 4.442, 1.963], [-7.693, -2.221, 1.963], [-9.616, 1.11, 1.963], [-1.923, 7.773, 1.963], [-5.77, 7.773, 1.963], [-5.77, 1.11, 1.963], [-7.693, 4.442, 1.963], [-1.923, 1.11, 4.318], [-3.846, 4.442, 4.318], [-7.693, -2.221, 4.318], [-9.616, 1.11, 4.318], [-1.923, 7.773, 4.318], [-5.77, 7.773, 4.318], [-5.77, 1.11, 4.318], [-7.693, 4.442, 4.318], [-9.616, -1.11, 5.104], [-1.923, 5.552, 5.104], [-5.77, -1.11, 5.104], [-7.693, 2.221, 5.104], [-9.616, 5.552, 5.104], [-3.846, 8.883, 5.104], [-3.846, 2.221, 5.104], [-5.77, 5.552, 5.104], [-3.866, 2.201, 7.439], [-5.797, 5.569, 7.45], [-1.932, 5.563, 7.456], [-5.758, -1.1, 7.464], [-7.724, 2.228, 7.464], [-9.642, 5.553, 7.477], [-9.588, -1.124, 7.47], [-3.857, 8.908, 7.481], [-1.929, 3.312, 8.136], [-5.786, 3.337, 8.177], [-7.724, 6.677, 8.247], [-3.869, 6.675, 8.21], [-7.663, 0.012, 8.263], [-9.642, 3.341, 8.302], [-1.932, 9.99, 8.326], [-3.858, 0.009, 8.32], [-5.784, 3.331, 10.506], [-1.941, 3.278, 10.448], [-7.739, 6.687, 10.604], [-3.867, 6.694, 10.549], [-9.663, 3.331, 10.698], [-7.635, 0.019, 10.636], [-0.013, 0.0, 10.729], [-3.869, 0.034, 10.724], [-3.836, 4.443, 11.199], [-7.679, 4.459, 11.35], [-9.651, 1.039, 11.244], [-5.804, 7.753, 11.398], [-7.698, -2.188, 11.492], [-2.004, 7.743, 11.518], [-1.929, 1.148, 11.484], [-5.762, 1.217, 11.536], [-3.44, 4.026, 13.479], [-9.51, 0.349, 13.495], [-6.839, 4.634, 13.584], [-2.536, 7.416, 13.88], [-5.551, 7.555, 13.766], [-7.609, -1.89, 13.912], [-1.798, 1.667, 13.88], [-5.449, 2.042, 13.914], [-8.805, 2.852, 14.1], [-4.926, 5.305, 15.154], [-2.144, 9.693, 15.057], [-7.369, 0.667, 15.078], [-1.533, 4.929, 14.986], [-3.926, 0.089, 15.062], [-8.494, 5.828, 15.154], [-3.505, 2.851, 15.832], [-9.561, -0.961, 15.814], [-6.919, 3.432, 16.021], [-4.352, 7.919, 16.053], [-5.979, -1.57, 16.038], [-10.456, 4.071, 16.096], [-5.528, 1.17, 16.872], [-6.504, 6.232, 16.901], [-2.017, 0.641, 16.774], [-2.969, 5.728, 16.92], [-10.029, 6.798, 16.918], [-9.076, 1.786, 16.825], [-4.09, -1.01, 17.759], [-5.041, 3.964, 17.742], [-2.481, 8.472, 17.784], [-1.583, 3.447, 17.613], [-8.532, 4.544, 17.799], [-7.677, -0.482, 17.693], [-3.63, 1.669, 18.657], [-4.606, 6.696, 18.688], [-9.78, -2.169, 18.654], [-10.67, 2.824, 18.678], [-8.115, 7.254, 18.699], [-7.172, 2.222, 18.651], [-3.18, 4.418, 19.563], [-2.219, -0.579, 19.562], [-9.319, 0.523, 19.503], [-10.21, 5.564, 19.574], [-5.766, -0.06, 19.549], [-6.657, 4.981, 19.621], [-5.306, 2.682, 20.448], [-6.196, 7.675, 20.47], [-1.755, 2.14, 20.437], [-2.731, 7.168, 20.468], [-7.86, -1.749, 20.424], [-8.802, 3.285, 20.473], [-3.88, 0.367, 21.339], [-4.778, 5.391, 21.512], [-0.347, -0.146, 21.363], [-1.318, 4.875, 21.38], [-8.297, 5.99, 21.427], [-7.443, 0.964, 21.323], [-3.39, 3.108, 22.206], [-4.344, 8.195, 22.353], [-9.472, -0.728, 22.22], [-10.448, 4.335, 22.25], [-5.948, -1.292, 22.204], [-6.9, 3.72, 22.3]]}}, {"contact_face": "(101)", "contact_strains_percent": [0.7, -5.9], "area_angstrom2": 102.5, "formula": "Ga70Nb18Si128", "electron_barrier_eV": 0.72, "hole_barrier_eV": 0.4, "interface_energy_J_per_m2": 1.13, "k_mesh": [4, 4, 1], "largest_force_eV_per_angstrom": 0.045, "relaxation_settled": true, "thickest_mixed_layer_angstrom": 0.0, "contact_atoms": 88, "contact_atoms_over_3.6_angstrom_from_the_semiconductors": 66, "structure_from_the_learned_potential": {"lattice_angstrom": [[-1.923, 9.993, 0.0], [-9.616, -3.331, 0.0], [5.171, -0.979, 39.449]], "species": ["Nb", "Nb", "Nb", "Nb", "Nb", "Nb", "Ga", "Ga", "Ga", "Ga", "Ga", "Ga", "Ga", "Ga", "Ga", "Ga", "Ga", "Ga", "Ga", "Ga", "Ga", "Ga", "Ga", "Si", "Si", "Si", "Si", "Si", "Si", "Si", "Si", "Si", "Si", "Si", "Si", "Si", "Si", "Si", "Si", "Si", "Si", "Si", "Si", "Si", "Si", "Si", "Si", "Si", "Si", "Si", "Si", "Si", "Si", "Si", "Si", "Si", "Si", "Si", "Si", "Si", "Si", "Si", "Si", "Si", "Si", "Si", "Si", "Si", "Si", "Si", "Si", "Si", "Si", "Si", "Si", "Si", "Si", "Si", "Si", "Si", "Si", "Si", "Si", "Si", "Si", "Si", "Si", "Si", "Si", "Si", "Si", "Si", "Si", "Si", "Si", "Si", "Si", "Si", "Si", "Si", "Si", "Si", "Si", "Si", "Si", "Si", "Si", "Si", "Si", "Si", "Si", "Si", "Si", "Si", "Si", "Si", "Si", "Si", "Si", "Si", "Si", "Si", "Si", "Si", "Si", "Si", "Si", "Si", "Si", "Si", "Si", "Si", "Si", "Si", "Si", "Si", "Si", "Si", "Si", "Si", "Si", "Si", "Si", "Si", "Si", "Si", "Si", "Si", "Si", "Si", "Si", "Ga", "Ga", "Ga", "Ga", "Ga", "Ga", "Ga", "Ga", "Ga", "Ga", "Ga", "Ga", "Ga", "Ga", "Ga", "Ga", "Ga", "Nb", "Nb", "Nb", "Nb", "Nb", "Nb", "Ga", "Ga", "Ga", "Ga", "Ga", "Ga", "Ga", "Ga", "Ga", "Ga", "Ga", "Ga", "Ga", "Ga", "Ga", "Ga", "Ga", "Ga", "Nb", "Nb", "Nb", "Nb", "Nb", "Nb", "Ga", "Ga", "Ga", "Ga", "Ga", "Ga", "Ga", "Ga", "Ga", "Ga", "Ga", "Ga", "Ga", "Ga", "Ga", "Ga", "Ga", "Ga"], "cartesian_positions_angstrom": [[-10.371, 2.514, -16.233], [-6.888, 1.98, -16.257], [-3.336, 1.424, -16.199], [-9.385, -2.489, -16.095], [-7.8, 6.954, -16.013], [-4.255, 6.418, -15.982], [-1.312, 3.174, -15.309], [-3.779, -1.247, -15.321], [-7.346, -0.699, -15.338], [-8.366, 4.256, -15.244], [-1.98, 8.115, -15.217], [-4.713, 3.749, -15.187], [-5.323, 0.842, -14.325], [-8.876, 1.381, -14.213], [-1.609, 0.386, -14.175], [-9.61, 6.379, -13.954], [-2.194, 5.57, -13.951], [-6.118, 5.781, -13.918], [-6.767, 2.963, -13.673], [-9.234, -1.181, -13.621], [-3.212, 2.328, -13.619], [-5.679, -1.688, -13.616], [-4.036, 7.737, -13.608], [-9.637, 5.63, -11.563], [-1.975, 5.554, -11.496], [-5.832, 5.588, -11.449], [-3.859, 8.845, -11.435], [-7.691, 2.26, -11.503], [-5.764, -1.16, -11.301], [-3.815, 2.246, -11.324], [-9.592, -1.119, -11.284], [-9.645, 3.384, -10.762], [-3.879, 6.634, -10.591], [-1.925, 9.96, -10.616], [-3.836, -0.01, -10.619], [-7.665, 0.043, -10.614], [-1.897, 3.374, -10.57], [-7.739, 6.625, -10.543], [-5.775, 3.371, -10.617], [-9.618, 3.347, -8.341], [-1.927, 9.971, -8.252], [-3.848, 6.652, -8.232], [-3.826, -0.008, -8.251], [-7.67, 0.025, -8.25], [-1.9, 3.349, -8.222], [-7.706, 6.643, -8.205], [-5.765, 3.337, -8.25], [-1.915, 7.758, -7.467], [-9.595, 1.14, -7.471], [-7.702, -2.212, -7.467], [-1.912, 1.113, -7.461], [-5.77, 7.765, -7.456], [-7.702, 4.422, -7.461], [-5.746, 1.116, -7.46], [-3.841, 4.435, -7.452], [-7.693, -2.221, -5.104], [-9.616, 1.11, -5.104], [-5.77, 7.773, -5.104], [-5.77, 1.11, -5.104], [-7.693, 4.442, -5.104], [-1.923, 7.773, -5.104], [-1.923, 1.11, -5.104], [-3.846, 4.442, -5.104], [-5.77, -1.11, -4.318], [-7.693, 2.221, -4.318], [-3.846, 8.883, -4.318], [-3.846, 2.221, -4.318], [-5.77, 5.552, -4.318], [-9.616, 5.552, -4.318], [-9.616, -1.11, -4.318], [-1.923, 5.552, -4.318], [-5.77, -1.11, -1.963], [-7.693, 2.221, -1.963], [-3.846, 8.883, -1.963], [-3.846, 2.221, -1.963], [-5.77, 5.552, -1.963], [-9.616, 5.552, -1.963], [-9.616, -1.11, -1.963], [-1.923, 5.552, -1.963], [-3.846, 0.0, -1.178], [-5.77, 3.331, -1.178], [-1.923, 9.993, -1.178], [-1.923, 3.331, -1.178], [-3.846, 6.662, -1.178], [-7.693, 6.662, -1.178], [-7.693, 0.0, -1.178], [-9.616, 3.331, -1.178], [-3.846, 0.0, 1.178], [-5.77, 3.331, 1.178], [-1.923, 9.993, 1.178], [-1.923, 3.331, 1.178], [-3.846, 6.662, 1.178], [-7.693, 6.662, 1.178], [-7.693, 0.0, 1.178], [-9.616, 3.331, 1.178], [-1.923, 1.11, 1.963], [-3.846, 4.442, 1.963], [-7.693, -2.221, 1.963], [-9.616, 1.11, 1.963], [-1.923, 7.773, 1.963], [-5.77, 7.773, 1.963], [-5.77, 1.11, 1.963], [-7.693, 4.442, 1.963], [-1.923, 1.11, 4.318], [-3.846, 4.442, 4.318], [-7.693, -2.221, 4.318], [-9.616, 1.11, 4.318], [-1.923, 7.773, 4.318], [-5.77, 7.773, 4.318], [-5.77, 1.11, 4.318], [-7.693, 4.442, 4.318], [-9.616, -1.11, 5.104], [-1.923, 5.552, 5.104], [-5.77, -1.11, 5.104], [-7.693, 2.221, 5.104], [-9.616, 5.552, 5.104], [-3.846, 8.883, 5.104], [-3.846, 2.221, 5.104], [-5.77, 5.552, 5.104], [-7.701, 2.225, 7.45], [-5.793, 5.548, 7.459], [-5.769, -1.102, 7.455], [-3.839, 2.241, 7.46], [-9.629, 5.549, 7.461], [-3.838, 8.875, 7.466], [-9.624, -1.097, 7.466], [-1.945, 5.519, 7.47], [-5.777, 3.326, 8.246], [-3.834, 0.021, 8.204], [-9.642, 3.311, 8.219], [-3.869, 6.637, 8.249], [-7.714, 6.671, 8.249], [-7.692, 0.01, 8.231], [-9.613, -3.309, 8.253], [-1.922, 3.312, 8.341], [-5.767, 3.291, 10.609], [-3.804, 0.036, 10.542], [-9.648, 3.286, 10.567], [-3.879, 6.62, 10.611], [-7.71, 6.674, 10.617], [-7.664, 0.029, 10.591], [-9.617, -3.296, 10.617], [-1.897, 3.279, 10.761], [-1.952, 7.782, 11.281], [-7.73, 4.415, 11.313], [-5.78, 7.823, 11.302], [-3.854, 4.401, 11.492], [-7.683, -2.181, 11.441], [-5.71, 1.075, 11.446], [-9.568, 1.106, 11.496], [-1.907, 1.032, 11.561], [-7.482, -1.054, 13.606], [-5.848, 8.356, 13.614], [-8.289, 4.358, 13.613], [-2.277, 7.854, 13.617], [-4.764, 3.704, 13.666], [-5.394, 0.907, 13.914], [-9.343, 1.074, 13.947], [-1.917, 0.294, 13.951], [-9.906, 6.278, 14.162], [-2.65, 5.29, 14.222], [-6.183, 5.822, 14.323], [-6.815, 2.921, 15.189], [-9.541, -1.452, 15.213], [-3.169, 2.416, 15.24], [-4.174, 7.371, 15.332], [-7.747, 7.918, 15.316], [-10.201, 3.487, 15.296], [-7.27, 0.257, 15.982], [-3.727, -0.283, 16.007], [-2.138, 9.163, 16.086], [-8.19, 5.249, 16.195], [-4.636, 4.693, 16.263], [-1.155, 4.153, 16.234], [-7.758, -2.519, 16.991], [-8.655, 2.444, 17.056], [-1.634, 1.348, 17.055], [-2.561, 6.359, 17.086], [-5.133, 1.917, 16.956], [-6.104, 6.893, 17.086], [-9.095, -0.306, 17.877], [-10.127, 4.724, 17.911], [-3.054, 3.558, 17.95], [-4.018, 8.63, 17.887], [-6.588, 4.103, 17.912], [-5.622, -0.813, 17.842], [-9.596, -3.019, 18.837], [-10.548, 1.974, 18.831], [-3.55, 0.872, 18.816], [-4.462, 5.861, 18.845], [-7.026, 1.415, 18.815], [-8.025, 6.432, 18.81], [-2.375, 7.563, 19.744], [-1.393, 2.569, 19.708], [-5.903, 8.129, 19.704], [-4.962, 3.125, 19.737], [-7.492, -1.306, 19.72], [-8.481, 3.671, 19.728], [-9.865, 5.926, 20.629], [-8.946, 0.949, 20.629], [-1.888, -0.162, 20.596], [-2.804, 4.823, 20.624], [-5.422, 0.391, 20.612], [-6.372, 5.383, 20.602], [-9.378, -1.725, 21.545], [-10.341, 3.19, 21.615], [-3.295, 2.146, 21.507], [-4.252, 7.073, 21.569], [-6.869, 2.676, 21.577], [-7.763, 7.642, 21.541], [-2.169, 8.799, 22.353], [-1.224, 3.777, 22.488], [-3.788, -0.662, 22.353], [-4.722, 4.347, 22.38], [-7.315, -0.081, 22.39], [-8.21, 4.884, 22.449]]}, "structure_relaxed_in_r2scan": {"lattice_angstrom": [[-1.923, 9.993, 0.0], [-9.616, -3.331, 0.0], [5.153, -0.848, 39.42]], "species": ["Nb", "Nb", "Nb", "Nb", "Nb", "Nb", "Ga", "Ga", "Ga", "Ga", "Ga", "Ga", "Ga", "Ga", "Ga", "Ga", "Ga", "Ga", "Ga", "Ga", "Ga", "Ga", "Ga", "Si", "Si", "Si", "Si", "Si", "Si", "Si", "Si", "Si", "Si", "Si", "Si", "Si", "Si", "Si", "Si", "Si", "Si", "Si", "Si", "Si", "Si", "Si", "Si", "Si", "Si", "Si", "Si", "Si", "Si", "Si", "Si", "Si", "Si", "Si", "Si", "Si", "Si", "Si", "Si", "Si", "Si", "Si", "Si", "Si", "Si", "Si", "Si", "Si", "Si", "Si", "Si", "Si", "Si", "Si", "Si", "Si", "Si", "Si", "Si", "Si", "Si", "Si", "Si", "Si", "Si", "Si", "Si", "Si", "Si", "Si", "Si", "Si", "Si", "Si", "Si", "Si", "Si", "Si", "Si", "Si", "Si", "Si", "Si", "Si", "Si", "Si", "Si", "Si", "Si", "Si", "Si", "Si", "Si", "Si", "Si", "Si", "Si", "Si", "Si", "Si", "Si", "Si", "Si", "Si", "Si", "Si", "Si", "Si", "Si", "Si", "Si", "Si", "Si", "Si", "Si", "Si", "Si", "Si", "Si", "Si", "Si", "Si", "Si", "Si", "Si", "Si", "Si", "Ga", "Ga", "Ga", "Ga", "Ga", "Ga", "Ga", "Ga", "Ga", "Ga", "Ga", "Ga", "Ga", "Ga", "Ga", "Ga", "Ga", "Nb", "Nb", "Nb", "Nb", "Nb", "Nb", "Ga", "Ga", "Ga", "Ga", "Ga", "Ga", "Ga", "Ga", "Ga", "Ga", "Ga", "Ga", "Ga", "Ga", "Ga", "Ga", "Ga", "Ga", "Nb", "Nb", "Nb", "Nb", "Nb", "Nb", "Ga", "Ga", "Ga", "Ga", "Ga", "Ga", "Ga", "Ga", "Ga", "Ga", "Ga", "Ga", "Ga", "Ga", "Ga", "Ga", "Ga", "Ga"], "cartesian_positions_angstrom": [[-10.36, 2.516, -16.221], [-6.836, 1.966, -16.217], [-3.314, 1.4, -16.208], [-9.358, -2.514, -16.049], [-7.784, 6.923, -15.998], [-4.228, 6.403, -15.962], [-1.318, 3.191, -15.279], [-3.766, -1.271, -15.281], [-7.322, -0.708, -15.268], [-8.375, 4.247, -15.228], [-1.993, 8.093, -15.201], [-4.718, 3.744, -15.214], [-5.239, 0.814, -14.302], [-8.863, 1.385, -14.214], [-1.674, 0.326, -14.218], [-9.614, 6.342, -13.972], [-2.246, 5.513, -13.952], [-6.084, 5.799, -13.907], [-6.763, 2.961, -13.666], [-9.295, -1.206, -13.622], [-3.191, 2.459, -13.626], [-5.647, -1.745, -13.593], [-4.073, 7.689, -13.569], [-9.637, 5.651, -11.551], [-1.986, 5.565, -11.495], [-5.834, 5.609, -11.428], [-3.866, 8.845, -11.41], [-7.706, 2.272, -11.486], [-5.79, -1.156, -11.302], [-3.841, 2.249, -11.337], [-9.635, -1.105, -11.288], [-9.662, 3.398, -10.763], [-3.875, 6.635, -10.561], [-1.931, 9.973, -10.612], [-3.856, -0.008, -10.63], [-7.694, 0.044, -10.624], [-1.93, 3.385, -10.565], [-7.744, 6.641, -10.525], [-5.79, 3.38, -10.608], [-9.62, 3.35, -8.346], [-1.931, 9.97, -8.251], [-3.85, 6.65, -8.214], [-3.833, -0.003, -8.261], [-7.68, 0.027, -8.26], [-1.903, 3.349, -8.22], [-7.709, 6.639, -8.196], [-5.764, 3.34, -8.244], [-1.913, 7.758, -7.464], [-9.6, 1.144, -7.473], [-7.707, -2.209, -7.469], [-1.915, 1.112, -7.465], [-5.776, 7.771, -7.458], [-7.705, 4.42, -7.457], [-5.753, 1.114, -7.465], [-3.84, 4.434, -7.446], [-7.693, -2.221, -5.104], [-9.616, 1.11, -5.104], [-5.77, 7.773, -5.104], [-5.77, 1.11, -5.104], [-7.693, 4.442, -5.104], [-1.923, 7.773, -5.104], [-1.923, 1.11, -5.104], [-3.846, 4.442, -5.104], [-5.77, -1.11, -4.318], [-7.693, 2.221, -4.318], [-3.846, 8.883, -4.318], [-3.846, 2.221, -4.318], [-5.77, 5.552, -4.318], [-9.616, 5.552, -4.318], [-9.616, -1.11, -4.318], [-1.923, 5.552, -4.318], [-5.77, -1.11, -1.963], [-7.693, 2.221, -1.963], [-3.846, 8.883, -1.963], [-3.846, 2.221, -1.963], [-5.77, 5.552, -1.963], [-9.616, 5.552, -1.963], [-9.616, -1.11, -1.963], [-1.923, 5.552, -1.963], [-3.846, 0.0, -1.178], [-5.77, 3.331, -1.178], [-1.923, 9.993, -1.178], [-1.923, 3.331, -1.178], [-3.846, 6.662, -1.178], [-7.693, 6.662, -1.178], [-7.693, 0.0, -1.178], [-9.616, 3.331, -1.178], [-3.846, 0.0, 1.178], [-5.77, 3.331, 1.178], [-1.923, 9.993, 1.178], [-1.923, 3.331, 1.178], [-3.846, 6.662, 1.178], [-7.693, 6.662, 1.178], [-7.693, 0.0, 1.178], [-9.616, 3.331, 1.178], [-1.923, 1.11, 1.963], [-3.846, 4.442, 1.963], [-7.693, -2.221, 1.963], [-9.616, 1.11, 1.963], [-1.923, 7.773, 1.963], [-5.77, 7.773, 1.963], [-5.77, 1.11, 1.963], [-7.693, 4.442, 1.963], [-1.923, 1.11, 4.318], [-3.846, 4.442, 4.318], [-7.693, -2.221, 4.318], [-9.616, 1.11, 4.318], [-1.923, 7.773, 4.318], [-5.77, 7.773, 4.318], [-5.77, 1.11, 4.318], [-7.693, 4.442, 4.318], [-9.616, -1.11, 5.104], [-1.923, 5.552, 5.104], [-5.77, -1.11, 5.104], [-7.693, 2.221, 5.104], [-9.616, 5.552, 5.104], [-3.846, 8.883, 5.104], [-3.846, 2.221, 5.104], [-5.77, 5.552, 5.104], [-7.698, 2.229, 7.445], [-5.783, 5.544, 7.466], [-5.763, -1.111, 7.458], [-3.832, 2.24, 7.458], [-9.622, 5.546, 7.465], [-3.831, 8.87, 7.47], [-9.624, -1.101, 7.465], [-1.94, 5.514, 7.474], [-5.772, 3.318, 8.247], [-3.829, 0.02, 8.197], [-9.637, 3.308, 8.222], [-3.857, 6.632, 8.262], [-7.703, 6.661, 8.259], [-7.688, 0.013, 8.209], [-9.606, -3.314, 8.252], [-1.916, 3.307, 8.347], [-5.745, 3.276, 10.613], [-3.792, 0.013, 10.528], [-9.608, 3.268, 10.567], [-3.842, 6.61, 10.628], [-7.682, 6.662, 10.627], [-7.661, 0.025, 10.554], [-9.602, -3.317, 10.613], [-1.876, 3.255, 10.767], [-1.901, 7.76, 11.291], [-7.698, 4.405, 11.337], [-5.748, 7.808, 11.302], [-3.828, 4.382, 11.498], [-7.668, -2.18, 11.396], [-5.702, 1.045, 11.427], [-9.549, 1.086, 11.495], [-1.898, 1.0, 11.555], [-7.453, -1.07, 13.571], [-5.883, 8.376, 13.597], [-8.328, 4.196, 13.631], [-2.224, 7.845, 13.629], [-4.77, 3.654, 13.673], [-5.453, 0.834, 13.908], [-9.286, 1.106, 13.954], [-1.919, 0.291, 13.976], [-9.85, 6.316, 14.241], [-2.666, 5.244, 14.214], [-6.275, 5.815, 14.31], [-6.81, 2.885, 15.222], [-9.53, -1.467, 15.205], [-3.149, 2.379, 15.235], [-4.2, 7.336, 15.27], [-7.759, 7.896, 15.285], [-10.201, 3.434, 15.277], [-7.295, 0.224, 15.968], [-3.74, -0.297, 16.006], [-2.167, 9.138, 16.06], [-8.207, 5.222, 16.221], [-4.685, 4.657, 16.226], [-1.163, 4.108, 16.227], [-7.77, -2.525, 16.994], [-8.666, 2.448, 17.05], [-1.635, 1.362, 17.073], [-2.588, 6.337, 17.033], [-5.137, 1.92, 16.962], [-6.124, 6.899, 17.064], [-9.098, -0.281, 17.884], [-10.156, 4.723, 17.893], [-3.069, 3.587, 17.939], [-4.038, 8.624, 17.856], [-6.596, 4.125, 17.927], [-5.637, -0.802, 17.821], [-9.602, -2.983, 18.855], [-10.564, 2.004, 18.824], [-3.543, 0.896, 18.837], [-4.475, 5.891, 18.836], [-7.027, 1.448, 18.837], [-8.032, 6.463, 18.816], [-2.388, 7.604, 19.73], [-1.404, 2.619, 19.702], [-5.904, 8.164, 19.699], [-4.963, 3.156, 19.727], [-7.49, -1.272, 19.713], [-8.495, 3.716, 19.714], [-9.875, 5.972, 20.612], [-8.958, 0.994, 20.589], [-1.893, -0.118, 20.591], [-2.826, 4.877, 20.591], [-5.422, 0.438, 20.603], [-6.384, 5.425, 20.573], [-9.387, -1.683, 21.502], [-10.349, 3.243, 21.605], [-3.299, 2.184, 21.489], [-4.256, 7.141, 21.571], [-6.887, 2.722, 21.542], [-7.754, 7.709, 21.534], [-2.168, 8.868, 22.36], [-1.234, 3.855, 22.463], [-3.78, -0.562, 22.39], [-4.734, 4.412, 22.352], [-7.321, -0.005, 22.376], [-8.215, 4.967, 22.434]]}}, {"contact_face": "(110)", "contact_strains_percent": [1.1, -5.1], "area_angstrom2": 89.7, "formula": "Ga65Nb26Si97", "electron_barrier_eV": 0.36, "hole_barrier_eV": 0.76, "interface_energy_J_per_m2": 1.09, "rough_electron_barriers_at_the_semiconductors_upper_and_lower_faces_from_the_field_in_its_middle_eV": [0.26, 0.47], "depth_of_the_deepest_atom_whose_bonding_differs_from_the_bulks_angstrom": 4.0, "k_mesh": [4, 4, 1], "largest_force_eV_per_angstrom": 0.068, "relaxation_settled": true, "thickest_mixed_layer_angstrom": 1.1, "contact_atoms": 91, "contact_atoms_over_3.6_angstrom_from_the_semiconductors": 59, "structure_from_the_learned_potential": {"lattice_angstrom": [[-1.923, 9.993, 0.0], [-7.693, -6.662, 0.0], [-2.797, -6.522, 36.945]], "species": ["Ga", "Ga", "Ga", "Nb", "Ga", "Nb", "Nb", "Nb", "Ga", "Ga", "Ga", "Ga", "Ga", "Ga", "Ga", "Ga", "Nb", "Nb", "Nb", "Nb", "Ga", "Ga", "Ga", "Si", "Si", "Si", "Si", "Ga", "Si", "Si", "Si", "Nb", "Si", "Si", "Si", "Si", "Si", "Si", "Si", "Si", "Si", "Si", "Si", "Si", "Si", "Si", "Si", "Si", "Si", "Si", "Si", "Si", "Si", "Si", "Si", "Si", "Si", "Si", "Si", "Si", "Si", "Si", "Si", "Si", "Si", "Si", "Si", "Si", "Si", "Si", "Si", "Si", "Si", "Si", "Si", "Si", "Si", "Si", "Si", "Si", "Si", "Si", "Si", "Si", "Si", "Si", "Si", "Si", "Si", "Si", "Si", "Si", "Si", "Si", "Si", "Si", "Si", "Si", "Si", "Si", "Si", "Si", "Si", "Si", "Si", "Si", "Si", "Si", "Si", "Si", "Si", "Si", "Si", "Si", "Si", "Si", "Nb", "Ga", "Si", "Si", "Si", "Ga", "Si", "Si", "Si", "Ga", "Ga", "Ga", "Nb", "Nb", "Nb", "Nb", "Ga", "Ga", "Ga", "Ga", "Ga", "Ga", "Ga", "Ga", "Nb", "Nb", "Nb", "Nb", "Ga", "Ga", "Ga", "Ga", "Ga", "Ga", "Ga", "Ga", "Ga", "Ga", "Ga", "Ga", "Ga", "Ga", "Ga", "Ga", "Nb", "Nb", "Nb", "Nb", "Ga", "Ga", "Ga", "Ga", "Ga", "Ga", "Ga", "Ga", "Ga", "Ga", "Ga", "Ga", "Nb", "Nb", "Nb", "Nb", "Ga", "Ga", "Ga", "Ga", "Ga", "Ga", "Ga", "Ga"], "cartesian_positions_angstrom": [[-7.177, -1.712, -14.535], [-8.181, 3.32, -14.505], [-3.366, 1.666, -14.456], [-1.433, 3.307, -14.495], [-4.286, 6.589, -14.298], [-5.271, -0.027, -14.462], [-2.404, 8.299, -14.424], [-6.245, 4.976, -14.428], [-1.877, 5.761, -13.269], [-5.742, 2.483, -13.221], [-6.728, -4.192, -13.203], [-7.673, 0.804, -13.195], [-4.806, -2.528, -13.145], [-0.956, 0.833, -13.13], [-2.877, -0.845, -13.09], [-3.823, 4.16, -12.861], [-7.274, -1.733, -11.912], [-8.13, 3.249, -11.871], [-3.286, 1.646, -11.792], [-4.417, 6.785, -11.474], [-5.352, 0.026, -11.503], [-2.35, 8.274, -11.459], [-6.203, 4.932, -11.374], [-1.502, 3.31, -10.729], [-1.888, 5.759, -10.782], [-5.694, 2.57, -10.613], [-4.952, -2.455, -10.551], [-6.747, -4.232, -10.586], [-0.836, 0.659, -10.496], [-7.694, 0.694, -10.515], [-3.048, -0.693, -10.429], [-3.801, 4.271, -9.946], [-3.891, 6.663, -8.564], [-1.861, 3.333, -8.276], [-5.76, -3.288, -8.295], [-0.096, 0.076, -8.257], [-5.741, 3.257, -8.263], [-3.741, -0.113, -8.214], [-7.707, 0.137, -8.215], [-7.693, 4.437, -7.522], [-2.018, 7.804, -7.518], [-7.681, -2.136, -7.495], [-5.693, 1.055, -7.456], [-3.791, -2.312, -7.426], [-3.824, 4.467, -7.435], [-1.95, 1.156, -7.399], [-7.693, -2.221, -5.104], [-1.923, 7.773, -5.104], [-5.77, 1.11, -5.104], [-7.693, 4.442, -5.104], [-1.923, 1.11, -5.104], [-3.846, 4.442, -5.104], [-3.846, -2.221, -5.104], [-5.77, -1.11, -4.318], [-7.693, 2.221, -4.318], [-3.846, 2.221, -4.318], [-5.77, 5.552, -4.318], [-7.693, -4.442, -4.318], [-1.923, 5.552, -4.318], [-1.923, -1.11, -4.318], [-5.77, -1.11, -1.963], [-7.693, 2.221, -1.963], [-3.846, 2.221, -1.963], [-5.77, 5.552, -1.963], [-7.693, -4.442, -1.963], [-1.923, 5.552, -1.963], [-1.923, -1.11, -1.963], [-3.846, 0.0, -1.178], [-5.77, 3.331, -1.178], [-1.923, 3.331, -1.178], [-3.846, 6.662, -1.178], [-5.77, -3.331, -1.178], [-7.693, 0.0, -1.178], [-1.923, 9.993, -1.178], [-3.846, 0.0, 1.178], [-5.77, 3.331, 1.178], [-1.923, 3.331, 1.178], [-3.846, 6.662, 1.178], [-5.77, -3.331, 1.178], [-7.693, 0.0, 1.178], [-1.923, 9.993, 1.178], [-1.923, 1.11, 1.963], [-3.846, 4.442, 1.963], [-7.693, -2.221, 1.963], [-1.923, 7.773, 1.963], [-3.846, -2.221, 1.963], [-5.77, 1.11, 1.963], [-7.693, 4.442, 1.963], [-1.923, 1.11, 4.318], [-3.846, 4.442, 4.318], [-7.693, -2.221, 4.318], [-1.923, 7.773, 4.318], [-3.846, -2.221, 4.318], [-5.77, 1.11, 4.318], [-7.693, 4.442, 4.318], [-7.693, -4.442, 5.104], [-1.923, 5.552, 5.104], [-5.77, -1.11, 5.104], [-7.693, 2.221, 5.104], [-1.923, -1.11, 5.104], [-3.846, 2.221, 5.104], [-5.77, 5.552, 5.104], [-5.759, -1.118, 7.381], [-7.694, -4.54, 7.425], [-5.869, 5.613, 7.456], [-1.862, 5.48, 7.485], [-1.905, -1.16, 7.504], [-3.877, 2.197, 7.52], [-7.766, 2.289, 7.534], [-3.845, 6.543, 8.189], [-7.573, 0.033, 8.204], [-5.918, -3.255, 8.245], [-1.861, 3.226, 8.251], [-5.794, 3.43, 8.277], [-3.859, -0.09, 8.303], [-0.117, 0.023, 8.568], [-1.821, 7.539, 9.628], [-2.891, 1.031, 10.456], [-0.989, 2.795, 10.443], [-6.485, -2.492, 10.472], [-5.6, 4.21, 10.515], [-7.608, 2.549, 10.612], [-3.747, 5.972, 10.562], [-4.713, -0.733, 10.58], [-7.165, 0.059, 10.699], [-2.234, -1.58, 11.308], [-6.068, -4.91, 11.382], [-3.321, 3.46, 11.489], [-0.437, 0.268, 11.448], [-1.28, 5.125, 11.75], [-5.257, 1.691, 11.836], [-4.2, -3.214, 11.827], [-1.784, 7.662, 12.647], [-0.863, 2.615, 13.054], [-2.786, 0.94, 13.092], [-6.648, -2.362, 13.112], [-5.663, 4.279, 13.142], [-4.72, -0.721, 13.138], [-7.566, 2.585, 13.185], [-3.702, 5.976, 13.15], [-6.158, -4.886, 14.373], [-2.311, -1.55, 14.36], [-3.26, 3.451, 14.4], [-7.108, 0.114, 14.445], [-0.348, 0.062, 14.252], [-1.349, 5.14, 14.412], [-5.167, 1.763, 14.462], [-4.246, -3.203, 14.457], [-0.859, 2.605, 15.717], [-4.712, -0.721, 15.78], [-1.828, 7.619, 15.641], [-5.665, 4.276, 15.781], [-6.641, -2.381, 15.78], [-2.767, 0.937, 15.737], [-7.603, 2.604, 15.796], [-3.742, 5.944, 15.766], [-3.255, 3.427, 17.075], [-7.124, 0.115, 17.114], [-2.286, -1.562, 17.045], [-6.155, -4.882, 17.07], [-0.384, 0.117, 17.068], [-4.225, -3.218, 17.129], [-1.348, 5.105, 17.116], [-5.194, 1.779, 17.138], [-2.781, 0.94, 18.424], [-6.638, -2.384, 18.486], [-3.74, 5.939, 18.438], [-7.596, 2.611, 18.478], [-0.856, 2.606, 18.413], [-4.712, -0.719, 18.431], [-1.824, 7.604, 18.392], [-5.674, 4.273, 18.457], [-5.194, 1.779, 19.835], [-1.335, 5.108, 19.822], [-4.23, -3.225, 19.803], [-0.369, 0.096, 19.783], [-2.309, -1.553, 19.743], [-6.155, -4.884, 19.782], [-3.266, 3.442, 19.761], [-7.112, 0.113, 19.82], [-4.716, -0.725, 21.079], [-0.862, 2.613, 21.095], [-5.68, 4.28, 21.14], [-1.806, 7.604, 21.116], [-2.78, 0.944, 21.104], [-6.64, -2.376, 21.215], [-3.75, 5.938, 21.105], [-7.593, 2.6, 21.18]]}, "structure_relaxed_in_r2scan": {"lattice_angstrom": [[-1.923, 9.993, 0.0], [-7.693, -6.662, 0.0], [-2.787, -6.476, 36.999]], "species": ["Ga", "Ga", "Ga", "Nb", "Ga", "Nb", "Nb", "Nb", "Ga", "Ga", "Ga", "Ga", "Ga", "Ga", "Ga", "Ga", "Nb", "Nb", "Nb", "Nb", "Ga", "Ga", "Ga", "Si", "Si", "Si", "Si", "Ga", "Si", "Si", "Si", "Nb", "Si", "Si", "Si", "Si", "Si", "Si", "Si", "Si", "Si", "Si", "Si", "Si", "Si", "Si", "Si", "Si", "Si", "Si", "Si", "Si", "Si", "Si", "Si", "Si", "Si", "Si", "Si", "Si", "Si", "Si", "Si", "Si", "Si", "Si", "Si", "Si", "Si", "Si", "Si", "Si", "Si", "Si", "Si", "Si", "Si", "Si", "Si", "Si", "Si", "Si", "Si", "Si", "Si", "Si", "Si", "Si", "Si", "Si", "Si", "Si", "Si", "Si", "Si", "Si", "Si", "Si", "Si", "Si", "Si", "Si", "Si", "Si", "Si", "Si", "Si", "Si", "Si", "Si", "Si", "Si", "Si", "Si", "Si", "Si", "Nb", "Ga", "Si", "Si", "Si", "Ga", "Si", "Si", "Si", "Ga", "Ga", "Ga", "Nb", "Nb", "Nb", "Nb", "Ga", "Ga", "Ga", "Ga", "Ga", "Ga", "Ga", "Ga", "Nb", "Nb", "Nb", "Nb", "Ga", "Ga", "Ga", "Ga", "Ga", "Ga", "Ga", "Ga", "Ga", "Ga", "Ga", "Ga", "Ga", "Ga", "Ga", "Ga", "Nb", "Nb", "Nb", "Nb", "Ga", "Ga", "Ga", "Ga", "Ga", "Ga", "Ga", "Ga", "Ga", "Ga", "Ga", "Ga", "Nb", "Nb", "Nb", "Nb", "Ga", "Ga", "Ga", "Ga", "Ga", "Ga", "Ga", "Ga"], "cartesian_positions_angstrom": [[-7.201, -1.743, -14.546], [-8.193, 3.28, -14.52], [-3.375, 1.627, -14.459], [-1.458, 3.278, -14.522], [-4.296, 6.544, -14.333], [-5.265, -0.08, -14.486], [-2.406, 8.252, -14.459], [-6.252, 4.928, -14.46], [-1.895, 5.731, -13.262], [-5.744, 2.435, -13.206], [-6.75, -4.224, -13.258], [-7.672, 0.768, -13.21], [-4.814, -2.576, -13.147], [-0.96, 0.788, -13.13], [-2.876, -0.895, -13.109], [-3.828, 4.115, -12.898], [-7.293, -1.795, -11.949], [-8.101, 3.227, -11.918], [-3.275, 1.593, -11.8], [-4.394, 6.734, -11.46], [-5.376, -0.018, -11.486], [-2.291, 8.224, -11.43], [-6.221, 4.93, -11.346], [-1.507, 3.266, -10.732], [-1.834, 5.708, -10.783], [-5.683, 2.568, -10.626], [-4.992, -2.499, -10.52], [-6.757, -4.264, -10.694], [-0.832, 0.632, -10.5], [-7.678, 0.686, -10.503], [-3.078, -0.74, -10.409], [-3.811, 4.264, -9.992], [-3.892, 6.666, -8.592], [-1.86, 3.365, -8.285], [-5.718, -3.249, -8.268], [-0.112, 0.078, -8.253], [-5.742, 3.285, -8.259], [-3.737, -0.115, -8.193], [-7.707, 0.157, -8.213], [-7.696, 4.454, -7.534], [-2.031, 7.794, -7.515], [-7.67, -2.121, -7.5], [-5.689, 1.079, -7.45], [-3.762, -2.317, -7.403], [-3.817, 4.488, -7.435], [-1.951, 1.183, -7.396], [-7.693, -2.221, -5.104], [-1.923, 7.773, -5.104], [-5.77, 1.11, -5.104], [-7.693, 4.442, -5.104], [-1.923, 1.11, -5.104], [-3.846, 4.442, -5.104], [-3.846, -2.221, -5.104], [-5.77, -1.11, -4.318], [-7.693, 2.221, -4.318], [-3.846, 2.221, -4.318], [-5.77, 5.552, -4.318], [-7.693, -4.442, -4.318], [-1.923, 5.552, -4.318], [-1.923, -1.11, -4.318], [-5.77, -1.11, -1.963], [-7.693, 2.221, -1.963], [-3.846, 2.221, -1.963], [-5.77, 5.552, -1.963], [-7.693, -4.442, -1.963], [-1.923, 5.552, -1.963], [-1.923, -1.11, -1.963], [-3.846, 0.0, -1.178], [-5.77, 3.331, -1.178], [-1.923, 3.331, -1.178], [-3.846, 6.662, -1.178], [-5.77, -3.331, -1.178], [-7.693, 0.0, -1.178], [-1.923, 9.993, -1.178], [-3.846, 0.0, 1.178], [-5.77, 3.331, 1.178], [-1.923, 3.331, 1.178], [-3.846, 6.662, 1.178], [-5.77, -3.331, 1.178], [-7.693, 0.0, 1.178], [-1.923, 9.993, 1.178], [-1.923, 1.11, 1.963], [-3.846, 4.442, 1.963], [-7.693, -2.221, 1.963], [-1.923, 7.773, 1.963], [-3.846, -2.221, 1.963], [-5.77, 1.11, 1.963], [-7.693, 4.442, 1.963], [-1.923, 1.11, 4.318], [-3.846, 4.442, 4.318], [-7.693, -2.221, 4.318], [-1.923, 7.773, 4.318], [-3.846, -2.221, 4.318], [-5.77, 1.11, 4.318], [-7.693, 4.442, 4.318], [-7.693, -4.442, 5.104], [-1.923, 5.552, 5.104], [-5.77, -1.11, 5.104], [-7.693, 2.221, 5.104], [-1.923, -1.11, 5.104], [-3.846, 2.221, 5.104], [-5.77, 5.552, 5.104], [-5.757, -1.162, 7.365], [-7.697, -4.57, 7.424], [-5.854, 5.593, 7.426], [-1.839, 5.463, 7.49], [-1.894, -1.158, 7.514], [-3.861, 2.169, 7.52], [-7.754, 2.301, 7.548], [-3.846, 6.523, 8.162], [-7.546, 0.04, 8.184], [-5.901, -3.292, 8.243], [-1.85, 3.214, 8.262], [-5.76, 3.421, 8.263], [-3.875, -0.129, 8.291], [-0.122, 0.019, 8.624], [-1.808, 7.502, 9.598], [-2.889, 1.055, 10.545], [-0.976, 2.817, 10.457], [-6.5, -2.484, 10.442], [-5.605, 4.225, 10.491], [-7.637, 2.513, 10.674], [-3.752, 5.983, 10.545], [-4.708, -0.727, 10.523], [-7.107, 0.032, 10.661], [-2.188, -1.602, 11.307], [-6.038, -4.913, 11.36], [-3.318, 3.499, 11.485], [-0.456, 0.3, 11.486], [-1.273, 5.179, 11.752], [-5.254, 1.719, 11.834], [-4.201, -3.183, 11.823], [-1.763, 7.672, 12.694], [-0.863, 2.641, 13.08], [-2.779, 0.95, 13.149], [-6.65, -2.342, 13.1], [-5.656, 4.305, 13.134], [-4.723, -0.707, 13.118], [-7.549, 2.597, 13.21], [-3.701, 5.992, 13.136], [-6.162, -4.878, 14.387], [-2.316, -1.535, 14.378], [-3.261, 3.463, 14.411], [-7.128, 0.123, 14.455], [-0.341, 0.062, 14.287], [-1.36, 5.156, 14.413], [-5.175, 1.764, 14.448], [-4.253, -3.189, 14.432], [-0.858, 2.615, 15.747], [-4.713, -0.708, 15.775], [-1.83, 7.621, 15.658], [-5.674, 4.283, 15.785], [-6.645, -2.369, 15.785], [-2.768, 0.945, 15.778], [-7.607, 2.615, 15.819], [-3.748, 5.955, 15.773], [-3.267, 3.447, 17.101], [-7.124, 0.123, 17.121], [-2.288, -1.558, 17.07], [-6.162, -4.871, 17.09], [-0.386, 0.124, 17.1], [-4.228, -3.214, 17.125], [-1.348, 5.109, 17.126], [-5.193, 1.79, 17.136], [-2.786, 0.947, 18.461], [-6.637, -2.381, 18.495], [-3.744, 5.946, 18.456], [-7.599, 2.622, 18.495], [-0.862, 2.615, 18.454], [-4.712, -0.713, 18.45], [-1.825, 7.61, 18.427], [-5.677, 4.285, 18.477], [-5.203, 1.792, 19.845], [-1.335, 5.112, 19.839], [-4.235, -3.216, 19.819], [-0.374, 0.106, 19.812], [-2.309, -1.546, 19.778], [-6.161, -4.878, 19.808], [-3.268, 3.446, 19.798], [-7.115, 0.122, 19.821], [-4.72, -0.717, 21.115], [-0.858, 2.619, 21.15], [-5.689, 4.285, 21.174], [-1.8, 7.603, 21.158], [-2.784, 0.945, 21.142], [-6.641, -2.373, 21.236], [-3.748, 5.95, 21.128], [-7.592, 2.606, 21.205]]}}, {"contact_face": "(101)", "contact_strains_percent": [-3.3, -5.4], "area_angstrom2": 115.3, "formula": "Ga76Nb21Si144", "electron_barrier_eV": 0.77, "hole_barrier_eV": 0.35, "interface_energy_J_per_m2": 1.13, "k_mesh": [4, 2, 1], "largest_force_eV_per_angstrom": 0.072, "relaxation_settled": true, "thickest_mixed_layer_angstrom": 0.0, "contact_atoms": 97, "contact_atoms_over_3.6_angstrom_from_the_semiconductors": 77, "structure_from_the_learned_potential": {"lattice_angstrom": [[-1.923, 9.993, 0.0], [-11.539, 0.0, 0.0], [-4.484, -1.483, 39.174]], "species": ["Nb", "Nb", "Nb", "Nb", "Nb", "Nb", "Nb", "Ga", "Ga", "Ga", "Ga", "Ga", "Ga", "Ga", "Ga", "Ga", "Ga", "Ga", "Ga", "Ga", "Ga", "Ga", "Ga", "Ga", "Si", "Si", "Si", "Si", "Si", "Si", "Si", "Si", "Si", "Si", "Si", "Si", "Si", "Si", "Si", "Si", "Si", "Si", "Si", "Si", "Si", "Si", "Si", "Si", "Si", "Si", "Si", "Si", "Si", "Si", "Si", "Si", "Si", "Si", "Si", "Si", "Si", "Si", "Si", "Si", "Si", "Si", "Si", "Si", "Si", "Si", "Si", "Si", "Si", "Si", "Si", "Si", "Si", "Si", "Si", "Si", "Si", "Si", "Si", "Si", "Si", "Si", "Si", "Si", "Si", "Si", "Si", "Si", "Si", "Si", "Si", "Si", "Si", "Si", "Si", "Si", "Si", "Si", "Si", "Si", "Si", "Si", "Si", "Si", "Si", "Si", "Si", "Si", "Si", "Si", "Si", "Si", "Si", "Si", "Si", "Si", "Si", "Si", "Si", "Si", "Si", "Si", "Si", "Si", "Si", "Si", "Si", "Si", "Si", "Si", "Si", "Si", "Si", "Si", "Si", "Si", "Si", "Si", "Si", "Si", "Si", "Si", "Si", "Si", "Si", "Si", "Si", "Si", "Si", "Si", "Si", "Si", "Si", "Si", "Si", "Si", "Si", "Si", "Si", "Si", "Si", "Si", "Si", "Si", "Ga", "Ga", "Ga", "Ga", "Ga", "Ga", "Ga", "Ga", "Ga", "Ga", "Ga", "Ga", "Ga", "Ga", "Ga", "Ga", "Ga", "Nb", "Nb", "Nb", "Nb", "Nb", "Nb", "Nb", "Ga", "Ga", "Ga", "Ga", "Ga", "Ga", "Ga", "Ga", "Ga", "Ga", "Ga", "Ga", "Ga", "Ga", "Ga", "Ga", "Ga", "Ga", "Ga", "Ga", "Ga", "Nb", "Nb", "Nb", "Nb", "Nb", "Nb", "Nb", "Ga", "Ga", "Ga", "Ga", "Ga", "Ga", "Ga", "Ga", "Ga", "Ga", "Ga", "Ga", "Ga", "Ga", "Ga", "Ga", "Ga", "Ga", "Ga", "Ga", "Ga"], "cartesian_positions_angstrom": [[-4.811, 2.927, -16.078], [-2.635, 0.121, -16.013], [-2.366, 7.232, -15.976], [-11.706, 4.346, -15.962], [-7.032, 5.769, -15.932], [-9.482, 1.473, -15.783], [-9.225, 8.582, -15.796], [-11.341, 6.944, -15.073], [-9.105, 4.101, -15.095], [-4.293, 5.499, -15.12], [-6.691, 1.211, -15.129], [-2.211, 2.794, -15.123], [-2.021, 9.877, -15.044], [-6.488, 8.467, -15.117], [-6.362, 3.838, -14.034], [-8.921, 6.388, -13.892], [-11.169, 9.381, -13.891], [-1.77, 5.464, -13.929], [-11.242, 2.593, -13.891], [-4.023, 1.391, -13.872], [-4.046, 8.473, -13.846], [-6.068, 6.506, -13.5], [-8.39, 2.093, -13.458], [-8.31, 9.115, -13.431], [-9.538, 5.654, -11.554], [-11.516, 8.931, -11.5], [-11.515, 2.259, -11.494], [-1.894, 5.514, -11.498], [-3.836, 2.106, -11.506], [-3.827, 8.827, -11.447], [-5.745, 5.574, -11.325], [-7.728, 2.203, -11.211], [-7.693, 8.907, -11.181], [-11.511, 6.682, -10.735], [-13.45, 10.015, -10.709], [-1.93, 3.299, -10.7], [-9.64, 3.43, -10.637], [-5.722, 3.289, -10.669], [-3.771, 6.638, -10.598], [-5.705, 9.961, -10.558], [-7.682, 6.653, -10.511], [-9.661, 9.975, -10.466], [-11.53, 6.672, -8.326], [-13.456, 10.005, -8.312], [-1.922, 3.318, -8.307], [-9.63, 3.378, -8.261], [-5.747, 3.325, -8.278], [-3.809, 6.648, -8.242], [-5.744, 9.979, -8.215], [-7.686, 6.658, -8.179], [-9.636, 9.995, -8.147], [-11.559, 4.462, -7.481], [-1.896, 7.788, -7.481], [-9.641, 1.144, -7.464], [-1.903, 1.113, -7.466], [-3.828, 4.428, -7.466], [-7.68, 4.427, -7.458], [-5.754, 1.108, -7.458], [-5.739, 7.757, -7.45], [-9.629, 7.758, -7.444], [-7.693, 4.442, -5.104], [-9.616, 7.773, -5.104], [-9.616, 1.11, -5.104], [-3.846, 4.442, -5.104], [-5.77, 7.773, -5.104], [-5.77, 1.11, -5.104], [-11.539, 4.442, -5.104], [-1.923, 7.773, -5.104], [-1.923, 1.11, -5.104], [-5.77, 5.552, -4.318], [-7.693, 8.883, -4.318], [-7.693, 2.221, -4.318], [-1.923, 5.552, -4.318], [-3.846, 8.883, -4.318], [-3.846, 2.221, -4.318], [-9.616, 5.552, -4.318], [-11.539, 8.883, -4.318], [-11.539, 2.221, -4.318], [-5.77, 5.552, -1.963], [-7.693, 8.883, -1.963], [-7.693, 2.221, -1.963], [-1.923, 5.552, -1.963], [-3.846, 8.883, -1.963], [-3.846, 2.221, -1.963], [-9.616, 5.552, -1.963], [-11.539, 8.883, -1.963], [-11.539, 2.221, -1.963], [-3.846, 6.662, -1.178], [-5.77, 9.993, -1.178], [-5.77, 3.331, -1.178], [-11.539, 6.662, -1.178], [-1.923, 9.993, -1.178], [-1.923, 3.331, -1.178], [-7.693, 6.662, -1.178], [-9.616, 9.993, -1.178], [-9.616, 3.331, -1.178], [-3.846, 6.662, 1.178], [-5.77, 9.993, 1.178], [-5.77, 3.331, 1.178], [-11.539, 6.662, 1.178], [-1.923, 9.993, 1.178], [-1.923, 3.331, 1.178], [-7.693, 6.662, 1.178], [-9.616, 9.993, 1.178], [-9.616, 3.331, 1.178], [-1.923, 7.773, 1.963], [-1.923, 1.11, 1.963], [-3.846, 4.442, 1.963], [-9.616, 7.773, 1.963], [-9.616, 1.11, 1.963], [-11.539, 4.442, 1.963], [-5.77, 7.773, 1.963], [-5.77, 1.11, 1.963], [-7.693, 4.442, 1.963], [-1.923, 7.773, 4.318], [-1.923, 1.11, 4.318], [-3.846, 4.442, 4.318], [-9.616, 7.773, 4.318], [-9.616, 1.11, 4.318], [-11.539, 4.442, 4.318], [-5.77, 7.773, 4.318], [-5.77, 1.11, 4.318], [-7.693, 4.442, 4.318], [-11.539, 8.883, 5.104], [-11.539, 2.221, 5.104], [-1.923, 5.552, 5.104], [-7.693, 8.883, 5.104], [-7.693, 2.221, 5.104], [-9.616, 5.552, 5.104], [-3.846, 8.883, 5.104], [-3.846, 2.221, 5.104], [-5.77, 5.552, 5.104], [-1.912, 5.566, 7.441], [-5.8, 5.566, 7.45], [-3.863, 2.223, 7.457], [-3.862, 8.898, 7.458], [-7.712, 8.896, 7.466], [-11.514, 2.185, 7.463], [-7.714, 2.219, 7.467], [-9.644, 5.537, 7.48], [-11.517, 8.861, 7.48], [-1.903, 3.329, 8.14], [-3.853, 6.667, 8.175], [-5.796, 3.345, 8.217], [-7.73, 6.676, 8.244], [-13.447, 9.942, 8.259], [-3.87, 0.006, 8.279], [-7.693, 0.015, 8.308], [-9.624, 3.321, 8.312], [-11.55, 6.652, 8.326], [-1.883, 3.35, 10.455], [-3.862, 6.669, 10.506], [-5.834, 3.365, 10.562], [-7.773, 6.688, 10.599], [-3.892, 0.041, 10.67], [-13.442, 9.894, 10.633], [-7.688, 0.035, 10.703], [-9.634, 3.31, 10.71], [-11.576, 6.642, 10.735], [-3.844, 4.417, 11.181], [-1.887, 1.133, 11.207], [-5.797, 7.748, 11.321], [-7.715, 4.498, 11.447], [-5.779, 1.225, 11.507], [-9.654, 7.812, 11.496], [-9.646, 1.072, 11.492], [-11.573, 4.392, 11.496], [-2.01, 7.671, 11.551], [-3.24, 4.214, 13.438], [-1.23, 1.244, 13.458], [-5.469, 6.861, 13.51], [-7.492, 4.835, 13.847], [-5.572, 1.934, 13.874], [-9.906, 0.741, 13.894], [-9.77, 7.862, 13.93], [-11.932, 3.933, 13.888], [-2.61, 6.946, 13.9], [-5.141, 9.526, 14.064], [-5.059, 4.886, 15.113], [-9.533, 3.476, 15.051], [-7.408, 0.562, 15.128], [-2.93, 2.146, 15.124], [-7.258, 7.847, 15.121], [-2.434, 9.247, 15.091], [-11.738, 6.393, 15.079], [-2.319, 4.768, 15.808], [-11.678, 1.885, 15.798], [-4.514, 7.578, 15.946], [-11.381, 9.001, 15.973], [-9.181, 6.116, 15.996], [-6.988, 3.232, 16.027], [-4.811, 0.426, 16.093], [-1.924, 7.345, 16.851], [-2.208, 0.21, 16.861], [-8.821, 8.742, 16.922], [-4.429, 3.061, 16.942], [-9.094, 1.618, 16.835], [-6.62, 5.907, 16.877], [-11.273, 4.477, 16.814], [-13.092, 9.988, 17.727], [-1.795, 2.84, 17.697], [-6.523, 1.36, 17.805], [-3.989, 5.671, 17.727], [-8.719, 4.214, 17.75], [-6.206, 8.486, 17.772], [-10.901, 7.087, 17.754], [-3.604, 8.296, 18.663], [-3.871, 1.148, 18.685], [-10.5, 9.726, 18.695], [-6.099, 4.024, 18.69], [-10.767, 2.591, 18.675], [-8.281, 6.851, 18.686], [-1.411, 5.435, 18.673], [-5.664, 6.638, 19.592], [-7.863, 9.486, 19.592], [-12.561, 8.078, 19.6], [-8.166, 2.381, 19.591], [-1.283, 0.936, 19.592], [-10.365, 5.228, 19.591], [-3.468, 3.788, 19.585], [-3.076, 6.431, 20.502], [-5.26, 9.273, 20.498], [-9.927, 7.841, 20.484], [-5.528, 2.14, 20.479], [-10.231, 0.725, 20.489], [-7.745, 5.014, 20.49], [-0.882, 3.569, 20.51], [-2.688, 9.033, 21.491], [-2.927, 1.885, 21.461], [-7.573, 0.518, 21.385], [-5.118, 4.788, 21.437], [-9.815, 3.384, 21.417], [-7.299, 7.658, 21.44], [-12.03, 6.199, 21.462], [-4.754, 7.388, 22.363], [-5.008, 0.256, 22.336], [-11.596, 8.807, 22.231], [-7.204, 3.124, 22.255], [-0.353, 1.664, 22.315], [-9.404, 5.96, 22.299], [-2.56, 4.522, 22.322]]}, "structure_relaxed_in_r2scan": {"lattice_angstrom": [[-1.923, 9.993, 0.0], [-11.539, 0.0, 0.0], [-4.407, -1.394, 39.184]], "species": ["Nb", "Nb", "Nb", "Nb", "Nb", "Nb", "Nb", "Ga", "Ga", "Ga", "Ga", "Ga", "Ga", "Ga", "Ga", "Ga", "Ga", "Ga", "Ga", "Ga", "Ga", "Ga", "Ga", "Ga", "Si", "Si", "Si", "Si", "Si", "Si", "Si", "Si", "Si", "Si", "Si", "Si", "Si", "Si", "Si", "Si", "Si", "Si", "Si", "Si", "Si", "Si", "Si", "Si", "Si", "Si", "Si", "Si", "Si", "Si", "Si", "Si", "Si", "Si", "Si", "Si", "Si", "Si", "Si", "Si", "Si", "Si", "Si", "Si", "Si", "Si", "Si", "Si", "Si", "Si", "Si", "Si", "Si", "Si", "Si", "Si", "Si", "Si", "Si", "Si", "Si", "Si", "Si", "Si", "Si", "Si", "Si", "Si", "Si", "Si", "Si", "Si", "Si", "Si", "Si", "Si", "Si", "Si", "Si", "Si", "Si", "Si", "Si", "Si", "Si", "Si", "Si", "Si", "Si", "Si", "Si", "Si", "Si", "Si", "Si", "Si", "Si", "Si", "Si", "Si", "Si", "Si", "Si", "Si", "Si", "Si", "Si", "Si", "Si", "Si", "Si", "Si", "Si", "Si", "Si", "Si", "Si", "Si", "Si", "Si", "Si", "Si", "Si", "Si", "Si", "Si", "Si", "Si", "Si", "Si", "Si", "Si", "Si", "Si", "Si", "Si", "Si", "Si", "Si", "Si", "Si", "Si", "Si", "Si", "Ga", "Ga", "Ga", "Ga", "Ga", "Ga", "Ga", "Ga", "Ga", "Ga", "Ga", "Ga", "Ga", "Ga", "Ga", "Ga", "Ga", "Nb", "Nb", "Nb", "Nb", "Nb", "Nb", "Nb", "Ga", "Ga", "Ga", "Ga", "Ga", "Ga", "Ga", "Ga", "Ga", "Ga", "Ga", "Ga", "Ga", "Ga", "Ga", "Ga", "Ga", "Ga", "Ga", "Ga", "Ga", "Nb", "Nb", "Nb", "Nb", "Nb", "Nb", "Nb", "Ga", "Ga", "Ga", "Ga", "Ga", "Ga", "Ga", "Ga", "Ga", "Ga", "Ga", "Ga", "Ga", "Ga", "Ga", "Ga", "Ga", "Ga", "Ga", "Ga", "Ga"], "cartesian_positions_angstrom": [[-4.818, 2.913, -16.113], [-2.65, 0.099, -16.047], [-2.378, 7.164, -16.03], [-11.723, 4.298, -16.003], [-7.07, 5.761, -15.991], [-9.474, 1.43, -15.764], [-9.228, 8.547, -15.782], [-11.348, 6.927, -15.063], [-9.133, 4.089, -15.092], [-4.279, 5.406, -15.131], [-6.601, 1.201, -15.048], [-2.256, 2.795, -15.116], [-2.017, 9.764, -15.043], [-6.501, 8.392, -15.173], [-6.515, 3.916, -14.017], [-8.956, 6.403, -13.884], [-11.157, 9.388, -13.854], [-1.731, 5.486, -13.944], [-11.246, 2.579, -13.908], [-4.048, 1.419, -13.848], [-4.305, 8.896, -13.716], [-6.014, 6.523, -13.547], [-8.368, 2.086, -13.451], [-8.246, 9.136, -13.439], [-9.521, 5.646, -11.538], [-11.508, 8.928, -11.471], [-11.522, 2.266, -11.5], [-1.885, 5.532, -11.514], [-3.854, 2.132, -11.504], [-3.857, 8.867, -11.37], [-5.749, 5.572, -11.35], [-7.719, 2.172, -11.201], [-7.691, 8.908, -11.17], [-11.497, 6.676, -10.729], [-13.443, 10.026, -10.695], [-1.938, 3.314, -10.714], [-9.633, 3.417, -10.645], [-5.738, 3.304, -10.658], [-3.782, 6.642, -10.616], [-5.736, 10.004, -10.509], [-7.674, 6.657, -10.506], [-9.656, 9.961, -10.431], [-11.526, 6.668, -8.326], [-13.457, 10.005, -8.305], [-1.927, 3.321, -8.318], [-9.629, 3.375, -8.268], [-5.747, 3.327, -8.276], [-3.806, 6.649, -8.256], [-5.751, 9.989, -8.182], [-7.675, 6.657, -8.177], [-9.632, 9.988, -8.122], [-11.561, 4.458, -7.485], [-1.895, 7.785, -7.486], [-9.641, 1.142, -7.462], [-1.9, 1.121, -7.466], [-3.828, 4.431, -7.47], [-7.679, 4.426, -7.461], [-5.759, 1.116, -7.445], [-5.735, 7.758, -7.449], [-9.623, 7.75, -7.44], [-7.693, 4.442, -5.104], [-9.616, 7.773, -5.104], [-9.616, 1.11, -5.104], [-3.846, 4.442, -5.104], [-5.77, 7.773, -5.104], [-5.77, 1.11, -5.104], [-11.539, 4.442, -5.104], [-1.923, 7.773, -5.104], [-1.923, 1.11, -5.104], [-5.77, 5.552, -4.318], [-7.693, 8.883, -4.318], [-7.693, 2.221, -4.318], [-1.923, 5.552, -4.318], [-3.846, 8.883, -4.318], [-3.846, 2.221, -4.318], [-9.616, 5.552, -4.318], [-11.539, 8.883, -4.318], [-11.539, 2.221, -4.318], [-5.77, 5.552, -1.963], [-7.693, 8.883, -1.963], [-7.693, 2.221, -1.963], [-1.923, 5.552, -1.963], [-3.846, 8.883, -1.963], [-3.846, 2.221, -1.963], [-9.616, 5.552, -1.963], [-11.539, 8.883, -1.963], [-11.539, 2.221, -1.963], [-3.846, 6.662, -1.178], [-5.77, 9.993, -1.178], [-5.77, 3.331, -1.178], [-11.539, 6.662, -1.178], [-1.923, 9.993, -1.178], [-1.923, 3.331, -1.178], [-7.693, 6.662, -1.178], [-9.616, 9.993, -1.178], [-9.616, 3.331, -1.178], [-3.846, 6.662, 1.178], [-5.77, 9.993, 1.178], [-5.77, 3.331, 1.178], [-11.539, 6.662, 1.178], [-1.923, 9.993, 1.178], [-1.923, 3.331, 1.178], [-7.693, 6.662, 1.178], [-9.616, 9.993, 1.178], [-9.616, 3.331, 1.178], [-1.923, 7.773, 1.963], [-1.923, 1.11, 1.963], [-3.846, 4.442, 1.963], [-9.616, 7.773, 1.963], [-9.616, 1.11, 1.963], [-11.539, 4.442, 1.963], [-5.77, 7.773, 1.963], [-5.77, 1.11, 1.963], [-7.693, 4.442, 1.963], [-1.923, 7.773, 4.318], [-1.923, 1.11, 4.318], [-3.846, 4.442, 4.318], [-9.616, 7.773, 4.318], [-9.616, 1.11, 4.318], [-11.539, 4.442, 4.318], [-5.77, 7.773, 4.318], [-5.77, 1.11, 4.318], [-7.693, 4.442, 4.318], [-11.539, 8.883, 5.104], [-11.539, 2.221, 5.104], [-1.923, 5.552, 5.104], [-7.693, 8.883, 5.104], [-7.693, 2.221, 5.104], [-9.616, 5.552, 5.104], [-3.846, 8.883, 5.104], [-3.846, 2.221, 5.104], [-5.77, 5.552, 5.104], [-1.92, 5.573, 7.439], [-5.809, 5.564, 7.449], [-3.861, 2.212, 7.445], [-3.864, 8.896, 7.461], [-7.715, 8.892, 7.47], [-11.519, 2.186, 7.462], [-7.719, 2.208, 7.466], [-9.649, 5.536, 7.486], [-11.522, 8.863, 7.485], [-1.912, 3.334, 8.121], [-3.868, 6.665, 8.176], [-5.793, 3.334, 8.182], [-7.739, 6.674, 8.256], [-13.453, 9.946, 8.268], [-3.874, 0.001, 8.276], [-7.695, 0.007, 8.319], [-9.627, 3.316, 8.305], [-11.556, 6.653, 8.328], [-1.891, 3.359, 10.428], [-3.872, 6.662, 10.504], [-5.811, 3.316, 10.509], [-7.765, 6.679, 10.617], [-3.885, 0.023, 10.657], [-13.453, 9.902, 10.646], [-7.687, 0.012, 10.715], [-9.644, 3.294, 10.696], [-11.59, 6.643, 10.731], [-3.856, 4.411, 11.169], [-1.905, 1.155, 11.197], [-5.797, 7.746, 11.35], [-7.691, 4.453, 11.369], [-5.771, 1.193, 11.502], [-9.664, 7.787, 11.516], [-9.642, 1.061, 11.503], [-11.58, 4.391, 11.472], [-2.027, 7.673, 11.54], [-3.314, 4.172, 13.44], [-1.276, 1.232, 13.451], [-5.536, 6.793, 13.547], [-7.255, 4.406, 13.715], [-5.588, 1.89, 13.85], [-9.931, 0.751, 13.912], [-9.828, 7.826, 13.947], [-11.952, 3.919, 13.852], [-2.601, 6.911, 13.886], [-5.045, 9.402, 14.019], [-5.066, 4.916, 15.169], [-9.552, 3.546, 15.042], [-7.388, 0.518, 15.116], [-3.047, 2.115, 15.044], [-7.286, 7.896, 15.131], [-2.436, 9.223, 15.093], [-11.756, 6.38, 15.061], [-2.34, 4.762, 15.786], [-11.712, 1.884, 15.766], [-4.499, 7.547, 15.993], [-11.386, 9.01, 16.002], [-9.192, 6.142, 16.031], [-6.997, 3.215, 16.046], [-4.831, 0.399, 16.116], [-1.909, 7.346, 16.86], [-2.225, 0.203, 16.819], [-8.823, 8.757, 16.966], [-4.436, 3.048, 16.935], [-9.095, 1.639, 16.791], [-6.624, 5.92, 16.871], [-11.273, 4.5, 16.824], [-13.088, 10.023, 17.728], [-1.8, 2.838, 17.672], [-6.519, 1.364, 17.818], [-3.967, 5.666, 17.751], [-8.707, 4.236, 17.752], [-6.188, 8.486, 17.79], [-10.907, 7.108, 17.768], [-3.581, 8.324, 18.669], [-3.851, 1.157, 18.687], [-10.492, 9.764, 18.721], [-6.079, 4.039, 18.697], [-10.756, 2.616, 18.698], [-8.265, 6.881, 18.716], [-1.389, 5.446, 18.705], [-5.634, 6.657, 19.608], [-7.833, 9.505, 19.603], [-12.542, 8.115, 19.604], [-8.148, 2.406, 19.582], [-1.259, 0.959, 19.592], [-10.346, 5.254, 19.577], [-3.438, 3.796, 19.581], [-3.052, 6.465, 20.477], [-5.225, 9.295, 20.486], [-9.902, 7.87, 20.486], [-5.489, 2.146, 20.462], [-10.207, 0.761, 20.496], [-7.715, 5.029, 20.467], [-0.86, 3.587, 20.514], [-2.643, 9.072, 21.512], [-2.893, 1.888, 21.456], [-7.54, 0.553, 21.366], [-5.074, 4.803, 21.416], [-9.794, 3.423, 21.395], [-7.274, 7.673, 21.432], [-12.016, 6.244, 21.432], [-4.706, 7.412, 22.359], [-4.961, 0.28, 22.393], [-11.544, 8.864, 22.247], [-7.156, 3.154, 22.216], [-0.292, 1.716, 22.365], [-9.354, 5.988, 22.312], [-2.53, 4.565, 22.324]]}}], "notes_on_the_results": {"notes": ["the search could add or remove atoms at the chemical potentials given, as if from a reservoir, and the interface energy includes what that gained; had the two crystals been their only source, with pure elements left over, the same cells would give 1.37 J/m², or less if those elements reacted in turn"]}, "run_times": ["structure search with the learned potential PET-MAD, 4 runs (188 to 241 atoms): 1,013 to 1,292 s each on 16 vCPUs (AMD EPYC).", "r²SCAN relaxation in our DFT code, 4 runs (188 to 241 atoms): 344 to 597 s each on 16 vCPUs (Intel Xeon).", "r²SCAN single point in our DFT code (212 atoms): 839 s on 60 vCPUs (Intel Xeon).", "r²SCAN single point in our DFT code, 3 runs (188 to 241 atoms): 153 to 299 s each on 60 vCPUs (AMD EPYC, Intel Xeon)."]}